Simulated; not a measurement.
{"material": "amorphous Nb₆₁Zr₃₉ oxide", "nominal_atomic_percent": {"Nb": 18.46, "O": 69.74, "Zr": 11.8}, "how_its_cells_were_made": "The learned potential PET-MAD-S 1.6 cooled 6 melts of about 98 atoms (starting temperature 3500 to 4200 K) at 77 to 93 K/ps, with its pressure corrected to DFT's, to 45% of their starting temperature, and then to 300 K in a few ps. VASP, in r²SCAN+rVV10 without spin, then relaxed each glass's atoms and volume at 0 K. Springs kept the hot anions from pairing. So fast a quench leaves more disorder than a real glass has, and the composition may really crystallise or unmix.", "cell": "Number 3 of 6. One cell's values scatter about the glass's.", "atoms_in_the_cell": {"Nb": 18, "O": 69, "Zr": 12}, "structure": {"method": "A learned potential's quench, last relaxed in r²SCAN+rVV10 by our DFT code.", "cubic_cell_side_angstrom": 11.036, "positions_angstrom": {"Nb": [[6.2, 1.64, 8.03], [7.56, 7.89, 6.76], [3.41, 10.54, 2.58], [2.16, 7.27, 1.23], [8.22, 3.6, 1.43], [4.64, 4.22, 6.58], [0.93, 0.08, 7.07], [10.88, 5.71, 2.7], [2.14, 2.18, 1.06], [4.26, 9.24, 6.74], [10.57, 7.46, 7.38], [9.41, 1.76, 6.21], [1.56, 3.14, 4.8], [10.35, 9.13, 10.57], [5.48, 6.47, 2.97], [7.27, 7.03, 10.96], [2.67, 9.69, 10.16], [8.58, 0.16, 1.64]], "O": [[5.98, 2.94, 1.07], [5.75, 8.14, 7.42], [4.78, 10.01, 5.07], [1.15, 9.0, 0.26], [9.19, 3.5, 9.48], [5.33, 0.14, 7.24], [4.35, 2.45, 7.23], [8.84, 8.05, 11.03], [6.18, 7.42, 1.54], [0.91, 6.86, 6.32], [3.87, 10.64, 0.21], [5.75, 1.42, 4.9], [8.02, 9.84, 2.96], [5.93, 1.4, 9.78], [0.02, 8.04, 9.2], [4.58, 5.69, 7.65], [4.15, 7.03, 4.08], [6.02, 8.11, 10.12], [9.81, 10.7, 9.84], [10.68, 1.39, 7.87], [9.69, 1.19, 2.88], [9.71, 5.28, 4.15], [6.38, 3.62, 7.85], [7.08, 6.58, 3.96], [7.59, 3.62, 3.23], [1.73, 0.28, 1.68], [9.89, 5.84, 7.88], [1.97, 1.8, 6.25], [3.62, 6.22, 1.51], [3.64, 2.69, 4.49], [5.83, 4.23, 5.11], [2.77, 10.53, 6.77], [2.52, 11.0, 4.14], [1.22, 4.88, 3.97], [9.94, 4.2, 1.74], [7.42, 9.13, 5.3], [8.26, 0.86, 5.16], [10.77, 9.43, 3.93], [1.32, 7.11, 3.15], [0.62, 2.17, 10.95], [9.74, 7.17, 2.46], [7.46, 5.98, 6.61], [10.88, 0.51, 5.49], [0.2, 9.48, 7.06], [8.59, 3.56, 6.32], [0.73, 6.11, 0.91], [1.25, 2.21, 3.22], [2.47, 3.9, 1.61], [2.92, 8.82, 2.18], [8.66, 8.44, 8.05], [3.53, 2.47, 10.87], [8.07, 1.4, 7.78], [3.79, 9.13, 8.71], [3.0, 7.64, 10.43], [3.25, 7.84, 6.27], [4.89, 5.51, 10.35], [7.21, 10.73, 0.43], [5.12, 4.65, 2.63], [4.06, 1.51, 2.18], [10.86, 2.99, 5.43], [7.58, 5.2, 0.8], [10.14, 10.17, 1.35], [9.38, 7.57, 5.76], [2.88, 4.7, 5.84], [1.62, 10.79, 9.13], [8.71, 1.91, 0.49], [6.88, 1.16, 2.56], [5.28, 10.32, 2.54], [7.42, 6.06, 9.36]], "Zr": [[7.95, 4.88, 4.88], [4.32, 4.25, 0.68], [9.15, 8.42, 3.91], [2.29, 6.49, 4.91], [5.59, 0.85, 0.72], [5.51, 2.72, 3.36], [3.83, 1.03, 5.72], [10.05, 1.78, 9.84], [8.22, 4.63, 8.2], [0.29, 0.2, 3.3], [4.61, 7.1, 9.17], [6.6, 10.74, 4.21]]}}, "density": {"method": "The volume that VASP's r²SCAN+rVV10 gave after the learned potential's quench.", "known_error": "It was 4% from the measured density (root mean square) in 45 oxide glasses and dense films.", "g_per_cm3": 4.78}, "thermal_conductivity": {"method": "Calculated by the harmonic theory of Allen and Feldman, in r²SCAN+rVV10 without spin, by our plane-wave PAW DFT code. That relaxed the cell's atoms again at its volume, to 0.003 eV/Å, and found its force constants by perturbation theory, at 500 eV and Γ. They were interpolated to 4×4×4 wavevectors, with the long-ranged forces of the Born charges. A mode's diffusivity sums its couplings to the others by the heat flux, and we gave that sum's delta function a Gaussian's standard deviation of 1.1 meV, which is four spacings of the lower half of the modes. The modes have Bose–Einstein statistics, and the structure is frozen at every temperature. Anharmonicity, the long free paths of sound waves, any electrons' heat and a film's interfaces are left out.", "known_error": "It usually reads low, and it failed its check on films. For about 55 bulk oxide glasses at room temperature, it gave a median 0.8 of the measured value, and 0.65 to 1.1 for eight in ten. About a quarter of those were measured as diffusivities, which we multiplied by our own heat capacities. For 19 oxide and nitride films the median was 0.8 too, but that range was 0.5 to 1.6, and it predicted the changes between one laboratory's films no better than assuming none. In–Zn and In–Ga–Zn oxides read 0.45 to 0.75, and no oxide of Hf or Zr could be checked. Other temperatures are nearly unchecked, and the cold values can be much lower still, as Si₃N₄'s was at 100 K.", "at_300_k_w_per_m_k": 0.911, "along_x_y_and_z_at_300_k_w_per_m_k": [0.971, 0.878, 0.886], "by_temperature_w_per_m_k": {"100 K": 0.462, "150 K": 0.641, "200 K": 0.763, "250 K": 0.85, "300 K": 0.911, "400 K": 0.99, "500 K": 1.03, "600 K": 1.06}}, "dielectric_response": {"method": "Perturbation theory in r²SCAN+rVV10 by our DFT code, on a shifted 2×2×2 mesh, with the ions' part from the harmonic modes at Γ. One soft mode can dominate that part in a cell.", "known_error": "These weren't themselves checked against measurements. In 356 oxide cells both constants were a median 2% above those of a method in VASP, whose static constant erred by about 25% against measured oxides. That one was 1.6 to 1.8 times too high for five of nine films with much La or Zr, and only 0.4 to 0.6 of the four highest measured constants, those of Nb₂O₅, SrTa₂O₆, LaLuO₃ and a bismuth borate.", "electronic_dielectric_constant": 4.66, "static_dielectric_constant": 23.8, "mean_born_charges_e": {"Nb": 6.12, "O": -2.55, "Zr": 5.5}}, "run_times": ["r²SCAN+rVV10 relaxation, perturbation theory with a field and Allen–Feldman sums in our DFT code (99 atoms): 608 s on 16 vCPUs (AMD EPYC)."]}